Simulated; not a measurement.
{"formula": "Ti5Sn", "space_group": "P-62m", "property": "electric field gradients and quadrupole couplings", "method": {"name": "r²SCAN", "program": "dft", "known_error": "In our tests on 74 crystals, none a known magnet or with a U, 83 quadrupole couplings lay typically 10% from the measured ones, but small ones can be far off, and in four salts with nearly degenerate d orbitals Fe's Mössbauer splittings were mostly 1.6 to 3 times too large."}, "notes": ["The gradients are for atoms at rest. Vzz is the tensor's principal value of largest size. A coupling is the size of eQVzz/h, for the isotope's tabulated quadrupole moment Q (Stone, IAEA, INDC(NDS)-0833, 2021). A site's number counts its element's sites in the structure's order.", "Spin–orbit coupling is left out, which can move the gradients at and beside Sn. In our tests it moved some heavy elements' by next to nothing, and Bi's in Bi₂Se₃ by over half.", "The gradients are those of the magnetic state, whose order, uneven filling of the orbitals or slight distortion can give a site a gradient or an asymmetry that the structure's symmetry forbids. Where it makes a site's atoms differ, the largest is given. An NQR line leaves out the hyperfine field of that order, which would split it."], "caution": "Some of these results are doubtful; see the notes after them.", "structure": {"cell": {"a": 5.09, "c": 4.776}, "sites": [["Ti", "2c", "1/3", "2/3", 0], ["Ti", "3g", 0.3245, 0, 0.5], ["Sn", "1a", 0, 0, 0]], "relaxed_in": "r²SCAN", "starting_structure": "a calculated one from the Open Quantum Materials Database"}, "values": {"sites": {"Ti1": {"Vzz_1e21_V_per_m2": 0.5, "asymmetry": 0.0, "Vzz_axis": "along c", "isotope": "49Ti", "quadrupole_coupling_size_MHz": 2.99, "highest_NQR_line_MHz": 0.641}, "Ti2": {"Vzz_1e21_V_per_m2": -2.1, "asymmetry": 0.31, "Vzz_axis": "at right angles to c", "isotope": "49Ti", "quadrupole_coupling_size_MHz": 12.6, "highest_NQR_line_MHz": 2.67}, "Sn": {"Vzz_1e21_V_per_m2": -2.26, "asymmetry": 0.0}}}, "ground_state": {"method": "r²SCAN", "program": "dft", "energy_above_hull_meV_per_atom": 75, "magnetic_order": "ferrimagnetic", "kind_of_order_is_decided_in_this_method": false}, "notes_on_the_results": {"notes": ["At Sn, a coarser mesh of k-points may change the gradient by up to a quarter, or by 0.04 × 10²¹ V/m² where it is small.", "The remaining notes are on the crystal's structure and ground state.", "Another structure of this formula, one from Alexandria in space group Cmmm, lies 55 meV per atom below the crystal.", "The magnetic order is undecided, since the lowest states are too close to rank with confidence. DFT often gives a metal weak moments that the real one lacks, so this one's may not be real."]}, "run_times": {"this_property": ["r²SCAN single point with electric field gradients, 2 runs (6 atoms, spin-polarised): 44 s (13×13×13 k-mesh) and 80 s (4,352 k-points) on 16 vCPUs (Intel Xeon)."]}}